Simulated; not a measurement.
{"formula": "CrCo2Pd6", "space_group": "Fmmm", "property": "magnetocrystalline anisotropy and orbital moments", "method": {"name": "r²SCAN with spin–orbit coupling, in the projected form, by second variation, summed by tetrahedra", "program": "dft", "known_error": "On 20 ferromagnetic metals in our tests, given their measured structures and orders, it had the measured easy direction for 16 and the anisotropy constant within a factor of two for 10, but another order can reverse its sign. r²SCAN has no unique form for spins that can tilt. On 60 random magnets with small cells, in the DFT code but with smearing, older PAW data and coarser k-meshes, the spin–orbit part in its multicollinear form, which we trust less, differed from the projected form's by a median of 21%, and had the other sign for 6. In the projected form, second variation came within 10% of self-consistent runs for 56 of the 58 of those that had both."}, "notes": ["Spin–orbit coupling is added to the collinear state by second variation. In r²SCAN the spin moments within atomic spheres are Cr −3.16, Co 2.22, Pd1 0.12, Pd2 0.17 μB. The magnetic atoms are taken to be those of Cr and Co.", "The anisotropy is for 0 K, and includes the dipolar energy. We haven't tested the orbital moments against measurements.", "An element's sites are numbered as they come in the structure.", "The remaining notes are on the crystal's structure and ground state.", "r²SCAN puts the magnetic metals Cr, Fe and Co too low in energy beside many of their compounds, so one that has been made can seem unstable, most of all where that element is among its competing phases.", "r²SCAN can give a metal moments that are too large, or that the real one lacks, and can choose the wrong order."], "values": {"anisotropy_constant_MJ_per_m3": 0.86, "anisotropy_energy_meV_per_magnetic_atom": 0.23, "easy_axis": "b", "hard_axis": "a", "direction_is_clear_of_the_k_point_error": true, "spin_magnetisation_T": 0.16, "orbital_moments_μB": {"spins along b": {"Cr": 0.012, "Co": 0.096, "Pd1": 0.02, "Pd2": 0.022}, "spins along c": {"Cr": 0.022, "Co": 0.08, "Pd1": 0.025, "Pd2": 0.016}}}, "structure": {"cell": {"a": 3.872, "b": 11.254, "c": 11.66}, "sites": [["Cr", "4a", 0, 0, 0], ["Co", "8i", 0, 0, 0.3305], ["Pd", "8h", 0, 0.3411, 0], ["Pd", "16m", 0, 0.1581, 0.1675]], "relaxed_in": "r²SCAN", "starting_structure": "a calculated one from the Alexandria database"}, "ground_state": {"method": "r²SCAN", "program": "dft", "energy_above_hull_meV_per_atom": 16, "magnetic_order": "ferrimagnetic"}, "notes_on_the_results": {"notes": ["In the calculated order, spins are parallel out to 2.70 Å, and opposed in all of the Co–Cr pairs at 2.77 Å and in all at 3.85 Å. The real crystal's pattern can be another.", "The easiest direction is b. Spins along c cost 0.227 meV per magnetic atom more, and along a, the hardest, 0.288. The barrier between the first two is K = 0.86 MJ/m³, to within about 0.09 from the k-points and how they are summed.", "In meV per magnetic atom, the energy along c less that along b is made of +0.146 from spin–orbit coupling in second variation with smearing, +0.046 from removing the smearing and +0.035 from the dipolar fields between the atoms (without a sample's shape). Half the change in each element's spin–orbit energy is Cr +0.010, Co +0.076, Pd +0.054. That splits what two elements cause together equally between them, and would add up to the first part if second order were exact.", "Orbital moments are means over a site's atoms, projected on orthogonalised (Löwdin) atomic orbitals, in second variation, and positive where parallel to the atom's spin.", "The anisotropy field 2|K|/M would be 13.6 T and the hardness 6.56, but no field, magnetic hardness or energy product is given as a value where μ₀M is under 0.2 T.", "The dipolar part is summed over the spin density of the run without spin–orbit coupling. It leaves out each atom's field on itself, taking an atom to be all the points that lie nearest to it.", "In its projected form, r²SCAN sees the spin density only along the direction that is being tested, so a tilt of the spins away from that direction has no exchange field.", "The finest k-mesh has 10,125 points. The directions' energies are summed on it by tetrahedra, which have no smearing but converge more slowly with the k-mesh. The density, the spin and orbital moments and the elements' shares have a Gaussian smearing of 0.1 eV. The PAW data and the cutoff, of 561 eV, are the defaults of the DFT code."]}, "run_times": {"this_property": ["r²SCAN single point (9 atoms, 375 k-points, spin-polarised): 79 s on 4 vCPUs (Intel Xeon).", "NumPy and SciPy, dipolar sum over the spin density: 11 s on 4 vCPUs (Intel Xeon).", "r²SCAN single point with force-theorem magnetic anisotropy, continued from the converged state, 2 runs (9 atoms, 375 k-points, spin-polarised): 12 min (3,000-point k-mesh for the non-self-consistent bands) and 27 min (10,125-point k-mesh for the non-self-consistent bands) on 4 vCPUs (Intel Xeon).", "Together these used 2.7 vCPU-hours."]}}